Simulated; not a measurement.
{"formula": "Gd2CrN2H2", "space_group": "I4/mmm", "property": "band gap", "method": {"name": "HSE06, without phonons or spin–orbit coupling", "program": "dft", "known_error": "In our tests HSE06 left no gap in two magnets that are measured to have one of about 1 eV or more."}, "notes": ["The calculation keeps the crystal's symmetry, so it could miss a gap that needs orbitals or charges to order, or atoms to pair.", "The remaining notes are on the crystal's structure and ground state.", "r²SCAN can give a metal moments that are too large, or that the real one lacks, and can choose the wrong order."], "caution": "The crystal's structure or ground state is in some doubt; see the notes after the results.", "structure": {"cell": {"a": 3.561, "c": 12.68}, "sites": [["Gd", "4e", 0, 0, 0.3454], ["Cr", "2a", 0, 0, 0], ["N", "4e", 0, 0, 0.1624], ["H", "4c", 0, 0.5, 0]], "relaxed_in": "r²SCAN", "starting_structure": "a calculated one, made by putting other elements into a structure from the Materials Project or the Crystallography Open Database and relaxing it with the learned potential PET-OMat"}, "values": {"band_gap_eV": 0.0}, "ground_state": {"method": "r²SCAN", "program": "dft", "energy_above_hull_meV_per_atom": 0, "band_gap_eV": 0.0, "magnetic_order": "antiferromagnetic", "kind_of_order_is_decided_in_this_method": false}, "notes_on_the_results": {"notes": ["The remaining notes are on the crystal's structure and ground state.", "The magnetic order is undecided, since the lowest states are too close to rank with confidence."]}, "run_times": {"this_property": ["HSE06 single point with band energies, 2 runs (14 atoms, 128 k-points, bands at 5 k-points, spin-polarised): 60 to 85 s each on 16 vCPUs (Intel Xeon).", "PBEsol+U single point, 2 runs (14 atoms, 16 k-points, spin-polarised): 6 to 7 s each on 4 vCPUs (Intel Xeon).", "PBEsol+U search for the lowest filling of the orbitals (14 atoms, 16 k-points, spin-polarised, light settings): 34 s on 4 vCPUs (Intel Xeon).", "Together these used 42 vCPU-minutes."]}}